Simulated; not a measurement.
{"material": "AlN, as a (0001) film at -2% biaxial strain", "wanted": "its permittivity, stiffness and piezoelectric constants", "series": ["AlN, in a cell of 48 formula units, as a film: the strain changes", "Wurtzites, in a cell of 48 formula units, as a film at -2% strain: the host changes"], "method": "Plane-wave PAW DFT in our DFT code, at 0 K, in a neutral periodic cell of 48 formula units, Al48N48, with a smooth cutoff centred at 570 eV (510 in HSE06). Structures were searched with the learned potential PET-MAD, and relaxed on the forces of r²SCAN+rVV10. The film is a bulk cell with no surfaces, whose plane is held at this strain from the same composition's stress-free wurtzite phase (positive is tensile). Its height is free. Values in r²SCAN, PBEsol and LDA are each relaxed again in that functional, on its own lattice. Gaps are between the last filled and the first empty level on four k-points that include Γ, after a search for lower electronic states, and HSE06's are on the r²SCAN+rVV10 structures. Optical permittivities and Born charges are by perturbation theory, on k-points that our DFT code refines. The ions' harmonic response, the stiffness and the Berry phases are by finite differences on the k-point (¼, ¼, ¼).", "definitions": "Permittivities are relative and at fixed strain, stiffnesses are at fixed field, and piezoelectric constants are the proper ones. All are those of one domain, with no part from moving walls, hopping defects or a change of phase. Axis 3 is c, from a cation to the anion that it bonds along c, and the tensors are averaged about it. d33f = e33/C33 and e31f = e31 − e33·C13/C33 are a clamped film's, kt² = e33²/(e33² + ε₀·ε33·C33), and the sound speed is the longitudinal one at open circuit. Stiffnesses are the slopes of the stress in the strained state, and C13 is that of σ3. The effective polar frequency is that at which one vibration with all the Born charges' strength would give the ions' part of the permittivity. The shifts are means along axis 3, for a field or a strain along it, and linearity is tested only there. Coordinations are Hoppe's effective ones.", "known_errors": ["Mean errors of r²SCAN+rVV10 against measurements at room temperature, with marks that were set beforehand: undoped wurtzites' stiffness, 5% on 15 values (mark 10%); undoped wurtzites' piezoelectric constants, 17% on 6 values (mark 20%); undoped wurtzites' static permittivity, 8% on 5 values (mark 15%); AlScN's stiffness, 5% on 14 values (mark 10%) and 8% on 6 changes with doping (mark 50%); AlScN's piezoelectric constants e, 10% on 11 values (mark 20%) and 22% on 2 changes with doping (mark 50%); AlScN's piezoelectric constants d, 13% on 7 values (mark 30%); d33 in wurtzite alloys other than AlScN, 57% on 4 values (mark 30%), which misses; their gain in d33, 37% on 6 changes with doping (mark 50%); AlN alloys' coupling, 36% on 7 values (mark 30%) and 65% on 2 changes with doping (mark 50%), which misses; AlN alloys' sound speed, 6% on 5 values (mark 7%) and 20% on 3 changes with doping (mark 50%); AlN alloys' static permittivity, 19% on 8 values (mark 20%); wurtzites' optical permittivity, 12% on 11 values (mark 10%) and 37% on 5 changes with doping (mark 50%), which misses.", "For AlN and its alloys alone, the sizes were off by these amounts: static permittivity −35 to +15% (9 values); constants e −13 to +24% (14 values); constants d −22 to +28% (9 values); coupling −4 to +94% (7 values); stiffness −16 to +14% (19 values); optical permittivity −6 to −3% (3 values).", "Most alloys' measured values are films' or resonators', and laboratories differ by up to about half, so that error may not all be the method's. Strained films, GaN's piezoelectric constants and hosts other than AlN, GaN and ZnO weren't checked against measurements.", "Against denser k-meshes, in three alloys, the semilocal permittivities, stiffnesses and e33 moved by 0.2% at most, and the shears' e by under 2%.", "In 8 polar cells VASP, along our DFT code's patterns of shifts, differed on average by 12.6% in the ions' part of ε33, 1.2% in e33 and 0.3% in C33.", "In 12 nitride alloys, the standard deviation between two or three quasi-random arrangements was 0 to 8% in e33, 1 to 12% in d33f and 0 to 5% in ε33."], "phases": {"wurtzite": {"static_permittivity_33": {"r²SCAN+rVV10": 8.81, "r²SCAN": 8.84, "PBEsol": 9.41, "LDA": 9.16}, "static_permittivity_11": {"r²SCAN+rVV10": 7.45, "r²SCAN": 7.47, "PBEsol": 7.95, "LDA": 7.77}, "optical_permittivity_33": {"r²SCAN+rVV10": 4.38, "r²SCAN": 4.37, "PBEsol": 4.77, "LDA": 4.67}, "optical_permittivity_11": {"r²SCAN+rVV10": 4.14, "r²SCAN": 4.13, "PBEsol": 4.49, "LDA": 4.4}, "e33_C_per_m2": {"r²SCAN+rVV10": 1.18, "r²SCAN": 1.13, "PBEsol": 1.24, "LDA": 1.3}, "e31_C_per_m2": {"r²SCAN+rVV10": -0.71, "r²SCAN": -0.7, "PBEsol": -0.75, "LDA": -0.77}, "e15_C_per_m2": {"r²SCAN+rVV10": -0.46, "r²SCAN": -0.44, "PBEsol": -0.48, "LDA": -0.51}, "d33f_pm_per_V": {"r²SCAN+rVV10": 2.65, "r²SCAN": 2.56, "PBEsol": 3.0, "LDA": 3.0}, "e31f_C_per_m2": {"r²SCAN+rVV10": -1.01, "r²SCAN": -0.97, "PBEsol": -1.08, "LDA": -1.12}, "thickness_coupling_kt2_percent": {"r²SCAN+rVV10": 3.9, "r²SCAN": 3.6, "PBEsol": 4.3, "LDA": 4.6}, "C33_GPa": {"r²SCAN+rVV10": 444, "r²SCAN": 443, "PBEsol": 412, "LDA": 432}, "C11_GPa": {"r²SCAN+rVV10": 448, "r²SCAN": 447, "PBEsol": 415, "LDA": 434}, "C12_GPa": {"r²SCAN+rVV10": 172, "r²SCAN": 169, "PBEsol": 165, "LDA": 174}, "C13_GPa": {"r²SCAN+rVV10": 110, "r²SCAN": 108, "PBEsol": 110, "LDA": 116}, "C44_GPa": {"r²SCAN+rVV10": 114, "r²SCAN": 115, "PBEsol": 103, "LDA": 107}, "sound_speed_along_c_km_per_s": {"r²SCAN+rVV10": 11.69, "r²SCAN": 11.67, "PBEsol": 11.33, "LDA": 11.48}, "gap_eV": {"r²SCAN+rVV10": 5.27, "r²SCAN": 5.27, "PBEsol": 4.45, "LDA": 4.77, "HSE06": 6.02}, "lattice_constants_A": {"r²SCAN+rVV10": [3.042, 5.025], "r²SCAN": [3.045, 5.032], "PBEsol": [3.051, 5.04], "LDA": [3.027, 5.001]}, "what_explains_them_in_r²SCAN+rVV10": {"c_over_a": 1.652, "mean_u": 0.3762, "least_and_most_buckling_of_a_column_A": [0.62, 0.62], "volume_per_cation_site_A3": 20.13, "density_g_per_cm3": 3.381, "by_element": {"Al": {"coordination": 4.0, "bond_A": 1.869, "bader_charge_e": 2.5, "born_charge_11_33_e": [2.52, 2.66], "shift_against_N_pm_per_MV_per_cm": 0.18, "shift_against_N_pm_per_percent_of_strain": 0.8}, "N": {"coordination": 4.0, "bond_A": 1.869, "bader_charge_e": -2.5, "born_charge_11_33_e": [-2.52, -2.66]}}, "mean_stress_in_the_plane_GPa": -10.6, "effective_polar_frequency_11_33_per_cm": [713, 652], "ions'_part_of_the_permittivity_33": {"linear": 4.43, "between fields of ±1 MV/cm": 4.43}, "with_the_ions_clamped": {"e33_C_per_m2": -0.53, "C33_GPa": 518}, "ions'_part_of_e33_C_per_m2": {"linear": 1.71, "between strains of ±0.5%": 1.71}}}}, "changes": {"from": "AlN, as a (0001) film at 0% biaxial strain", "the wurtzite phase's static permittivity along c": {"r²SCAN+rVV10": -0.34, "r²SCAN": -0.33, "PBEsol": -0.39, "LDA": -0.37, "methods_agree_on_the_sign": "yes"}, "the wurtzite phase's e33, in C/m²": {"r²SCAN+rVV10": -0.33, "r²SCAN": -0.34, "PBEsol": -0.35, "LDA": -0.35, "methods_agree_on_the_sign": "yes"}, "the wurtzite phase's d33 with its plane clamped, in pm/V": {"r²SCAN+rVV10": -1.28, "r²SCAN": -1.26, "PBEsol": -1.48, "LDA": -1.44, "methods_agree_on_the_sign": "yes"}, "the wurtzite phase's thickness coupling kt², in %": {"r²SCAN+rVV10": -2.9, "r²SCAN": -2.9, "PBEsol": -3.3, "LDA": -3.4, "methods_agree_on_the_sign": "yes"}, "the wurtzite phase's C33, in GPa": {"r²SCAN+rVV10": 60, "r²SCAN": 59, "PBEsol": 58, "LDA": 61, "methods_agree_on_the_sign": "yes"}}, "r²SCAN+rVV10_structure_of_the_wurtzite_phase": {"cell_A": [[9.125, 0.0, 0.0], [0.0, 10.537, 0.0], [0.0, 0.0, 10.05]], "fractional_positions": {"Al": "0.0000 0.0000 0.0000; 0.1667 0.2500 0.0000; 0.0000 0.1667 0.2500; 0.1667 0.4167 0.2500; 0.0000 0.0000 0.5000; 0.1667 0.2500 0.5000; 0.0000 0.1667 0.7500; 0.1667 0.4167 0.7500; 0.0000 0.5000 0.0000; 0.1667 0.7500 0.0000; 0.0000 0.6667 0.2500; 0.1667 0.9167 0.2500; 0.0000 0.5000 0.5000; 0.1667 0.7500 0.5000; 0.0000 0.6667 0.7500; 0.1667 0.9167 0.7500; 0.3333 0.0000 0.0000; 0.5000 0.2500 0.0000; 0.3333 0.1667 0.2500; 0.5000 0.4167 0.2500; 0.3333 0.0000 0.5000; 0.5000 0.2500 0.5000; 0.3333 0.1667 0.7500; 0.5000 0.4167 0.7500; 0.3333 0.5000 0.0000; 0.5000 0.7500 0.0000; 0.3333 0.6667 0.2500; 0.5000 0.9167 0.2500; 0.3333 0.5000 0.5000; 0.5000 0.7500 0.5000; 0.3333 0.6667 0.7500; 0.5000 0.9167 0.7500; 0.6667 0.0000 0.0000; 0.8333 0.2500 0.0000; 0.6667 0.1667 0.2500; 0.8333 0.4167 0.2500; 0.6667 0.0000 0.5000; 0.8333 0.2500 0.5000; 0.6667 0.1667 0.7500; 0.8333 0.4167 0.7500; 0.6667 0.5000 0.0000; 0.8333 0.7500 0.0000; 0.6667 0.6667 0.2500; 0.8333 0.9167 0.2500; 0.6667 0.5000 0.5000; 0.8333 0.7500 0.5000; 0.6667 0.6667 0.7500; 0.8333 0.9167 0.7500", "N": "0.0000 0.0000 0.1881; 0.1667 0.2500 0.1881; 0.0000 0.1667 0.4381; 0.1667 0.4167 0.4381; 0.0000 0.0000 0.6881; 0.1667 0.2500 0.6881; 0.0000 0.1667 0.9381; 0.1667 0.4167 0.9381; 0.0000 0.5000 0.1881; 0.1667 0.7500 0.1881; 0.0000 0.6667 0.4381; 0.1667 0.9167 0.4381; 0.0000 0.5000 0.6881; 0.1667 0.7500 0.6881; 0.0000 0.6667 0.9381; 0.1667 0.9167 0.9381; 0.3333 0.0000 0.1881; 0.5000 0.2500 0.1881; 0.3333 0.1667 0.4381; 0.5000 0.4167 0.4381; 0.3333 0.0000 0.6881; 0.5000 0.2500 0.6881; 0.3333 0.1667 0.9381; 0.5000 0.4167 0.9381; 0.3333 0.5000 0.1881; 0.5000 0.7500 0.1881; 0.3333 0.6667 0.4381; 0.5000 0.9167 0.4381; 0.3333 0.5000 0.6881; 0.5000 0.7500 0.6881; 0.3333 0.6667 0.9381; 0.5000 0.9167 0.9381; 0.6667 0.0000 0.1881; 0.8333 0.2500 0.1881; 0.6667 0.1667 0.4381; 0.8333 0.4167 0.4381; 0.6667 0.0000 0.6881; 0.8333 0.2500 0.6881; 0.6667 0.1667 0.9381; 0.8333 0.4167 0.9381; 0.6667 0.5000 0.1881; 0.8333 0.7500 0.1881; 0.6667 0.6667 0.4381; 0.8333 0.9167 0.4381; 0.6667 0.5000 0.6881; 0.8333 0.7500 0.6881; 0.6667 0.6667 0.9381; 0.8333 0.9167 0.9381"}}, "run_times": ["one phase's search with PET-MAD, and its r²SCAN+rVV10 relaxations in our DFT code (96 atoms): 56 s on 4 vCPUs (AMD EPYC).", "one phase's r²SCAN+rVV10 relaxations in our DFT code as a clamped film, with starts and steps from PET-MAD (96 atoms): 46 s on 4 vCPUs (AMD EPYC).", "r²SCAN+rVV10 relaxations and responses to fields and strains, for 1 phase, in our DFT code (96 atoms): 685 s on 8 vCPUs (AMD EPYC).", "the phases relaxed again in r²SCAN, in our DFT code, with steps from PET-MAD (96 atoms): 57 s on 4 vCPUs (AMD EPYC).", "r²SCAN relaxations and responses to fields and strains, for 1 phase, in our DFT code (96 atoms): 489 s on 8 vCPUs (AMD EPYC).", "the phases relaxed again in PBEsol, in our DFT code, with steps from PET-MAD (96 atoms): 45 s on 4 vCPUs (AMD EPYC).", "PBEsol relaxations and responses to fields and strains, for 1 phase, in our DFT code (96 atoms): 431 s on 8 vCPUs (AMD EPYC).", "the phases relaxed again in LDA, in our DFT code, with steps from PET-MAD (96 atoms): 35 s on 4 vCPUs (AMD EPYC).", "LDA relaxations and responses to fields and strains, for 1 phase, in our DFT code (96 atoms): 308 s on 8 vCPUs (AMD EPYC).", "HSE06 single points in our DFT code, with a search for lower electronic states (96 atoms): 11 s on one H100."]}